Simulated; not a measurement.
{"material": "amorphous Al₆₇Mg₂₄Si₉ oxide", "family": "silicate glasses and oxynitrides", "design": {"base": "Al", "second": "Mg", "second_percent": 24, "third": "Si", "third_percent": 9, "fourth": null, "fourth_percent": 0, "nitrogen": 0}, "nominal_atomic_percent": {"Al": 27.63, "Mg": 9.9, "O": 58.76, "Si": 3.71}, "method": "One cell of this glass, which learned potentials quenched from the melt and DFT then relaxed. One cell's values scatter about the glass's. Springs kept the hot anions from pairing. So fast a quench leaves more disorder than a real glass has, and the composition may really crystallise or unmix. VASP then calculated the cells in r²SCAN+rVV10 at one k-point, without spin. A cell counts as relaxed if no force is over 0.15 eV/Å. A learned potential proposes how the ions follow a strain or a field, and directions in which it slides are pinned. That can leave one cell's modulus a fifth too high. The moduli are Voigt's averages, an upper bound. Neighbours are counted within 1.32 times the cation's usual distance to its three nearest anions, and their means are over the cations. The mean bond length averages each kind of bond's median. The formation energy is from the elements' crystals and molecules, whose runs had their own cutoff and k-meshes, with no correction. The electrons' responses are plain r²SCAN's. The spectrum is of independent electrons on a finer mesh, with the empty bands raised by HSE06's shift. Tauc's line is fitted where α is 30,000 to 200,000 per cm, and no gap is given where it ends well below the cells' lowest transitions. The index is at 633 nm, from ε∞ in a finite field, with that spectrum's dispersion.", "check_against_measurements": {"summary": "Against measurements on dense films and bulk glasses of oxides and oxynitrides, this method's mean error, and its root-mean-square error in a change, were: density 1% low and 5% (45 cases); Young's modulus 18% low and 21% (29 cases); index 1% high and 3% (34 cases); dielectric constant κ 3% low and 37% (76 cases); Tauc gap 13% low and 23% (31 cases, and 1 with no value). Over amorphous materials of all sorts, they were 1% high and 2% for 50 bond lengths, and 1% high and 13% for 53 coordination numbers. No formation energy or thermal conductivity was compared.", "properties": {"density": {"bar": "met", "least_change_taken_as_resolved": "12%"}, "Young's modulus": {"bar": "missed, with an error in a change of 21% (23% among films), against a bar of 11% and 64% for predicting no change", "least_change_taken_as_resolved": "26%"}, "refractive index": {"bar": "missed, with an error in a change of 4.1% among films, against a bar of 3.5% and 19% for predicting no change", "least_change_taken_as_resolved": "7%"}, "dielectric constant κ": {"bar": "missed, with an error in a change of 37% (45% among films), against a bar of 15% and 90% for predicting no change", "least_change_taken_as_resolved": "57%"}, "Tauc gap": {"bar": "missed, with an error in a change of 23%, against a bar of 9% and 39% for predicting no change", "least_change_taken_as_resolved": "26%"}, "mean bond length": {"bar": "missed, with an error in a change of 2.7% among films, against a bar of 2% and 22% for predicting no change", "least_change_taken_as_resolved": "4%"}, "mean coordination number": {"bar": "missed, with an error in a change of 13% (15% among films), against a bar of 10% and 69% for predicting no change", "least_change_taken_as_resolved": "17%"}}}, "atoms_in_the_cell": {"Al": 28, "Mg": 10, "O": 60, "Si": 4}, "density_g_per_cm3": 3.032, "youngs_modulus_gpa": 143.345, "mean_coordination": 4.5, "mean_bond_length_angstrom": 1.842, "formation_energy_ev_per_atom": -3.147, "static_dielectric_constant": 8.079, "refractive_index": 1.653, "tauc_gap_ev": 5.404, "bulk_modulus_gpa": 115.619, "shear_modulus_gpa": 55.415, "electronic_dielectric_constant": 2.691, "hse06_gap_between_levels_at_gamma_ev": 5.449, "failures": [], "structure_from_the_learned_potential": {"cubic_cell_side_angstrom": 10.43, "positions_angstrom": {"Al": [[3.47, 6.357, 7.412], [8.815, 10.215, 5.523], [7.304, 6.381, 2.877], [5.064, 8.732, 9.37], [3.169, 9.684, 7.382], [4.465, 1.784, 8.041], [4.132, 0.668, 2.466], [10.101, 7.164, 2.865], [1.847, 5.377, 1.675], [4.899, 5.608, 4.768], [2.378, 7.725, 9.777], [7.354, 9.794, 8.436], [9.755, 8.396, 10.38], [2.174, 6.307, 4.433], [6.62, 8.14, 6.394], [6.5, 5.978, 0.031], [9.429, 5.35, 0.466], [8.679, 5.533, 5.646], [9.951, 2.865, 9.739], [6.873, 0.425, 0.885], [4.019, 8.652, 4.472], [8.673, 2.424, 1.968], [1.071, 9.142, 4.988], [2.799, 2.417, 0.621], [1.607, 2.045, 8.455], [5.85, 3.208, 1.47], [5.985, 4.944, 7.599], [6.583, 9.337, 3.486]], "Mg": [[1.695, 1.437, 3.463], [8.577, 2.604, 7.144], [2.06, 10.404, 10.371], [8.514, 6.665, 8.141], [10.378, 10.219, 8.057], [4.342, 7.944, 1.568], [3.833, 5.189, 10.211], [7.066, 3.507, 4.54], [9.615, 10.235, 2.62], [2.393, 3.785, 5.911]], "O": [[8.539, 0.785, 1.28], [9.994, 5.53, 7.094], [6.019, 2.008, 5.172], [3.468, 8.047, 8.141], [1.855, 6.275, 8.611], [9.07, 1.573, 5.539], [5.307, 7.244, 10.406], [6.342, 5.304, 3.868], [3.833, 6.917, 4.09], [7.338, 4.355, 6.422], [7.425, 1.142, 8.258], [8.293, 3.322, 9.027], [2.775, 9.143, 5.682], [9.35, 6.809, 9.848], [3.306, 2.092, 9.321], [9.182, 4.0, 4.771], [7.161, 2.994, 2.616], [2.768, 6.696, 0.811], [0.942, 7.542, 4.135], [0.068, 4.584, 9.519], [0.179, 5.941, 1.674], [4.206, 3.964, 4.897], [2.487, 4.109, 0.706], [4.632, 0.028, 7.94], [5.676, 8.876, 5.014], [3.646, 1.418, 4.044], [5.489, 4.676, 0.668], [1.119, 2.626, 4.997], [2.467, 0.931, 1.642], [1.598, 3.744, 7.709], [8.802, 6.477, 3.848], [1.052, 1.951, 10.22], [7.808, 5.851, 1.249], [3.564, 9.1, 10.377], [10.208, 1.869, 8.152], [2.017, 5.023, 3.349], [0.762, 10.234, 3.734], [0.986, 8.808, 9.924], [5.944, 0.177, 2.359], [6.356, 7.836, 2.608], [1.884, 0.243, 8.083], [8.952, 9.368, 9.123], [3.637, 2.18, 6.535], [4.395, 2.294, 1.616], [9.689, 8.48, 1.736], [5.199, 6.322, 6.379], [2.432, 5.802, 6.072], [9.947, 2.047, 3.114], [10.311, 9.5, 6.207], [8.218, 9.774, 3.938], [9.343, 3.549, 0.875], [6.277, 8.32, 8.108], [5.746, 3.04, 8.265], [7.936, 6.995, 6.298], [4.313, 5.153, 8.345], [6.38, 9.83, 10.038], [6.532, 2.077, 0.194], [3.822, 9.346, 2.915], [7.642, 9.651, 6.639], [7.008, 5.652, 8.839]], "Si": [[6.989, 2.421, 9.112], [4.485, 2.326, 5.111], [0.771, 5.105, 8.148], [9.994, 2.611, 4.645]]}}, "structure_relaxed_by_dft": {"cubic_cell_side_angstrom": 10.428, "positions_angstrom": {"Al": [[3.482, 6.356, 7.407], [8.821, 10.215, 5.517], [7.305, 6.379, 2.872], [5.063, 8.735, 9.369], [3.166, 9.677, 7.384], [4.462, 1.786, 8.04], [4.131, 0.662, 2.465], [10.1, 7.168, 2.862], [1.846, 5.373, 1.681], [4.899, 5.608, 4.765], [2.384, 7.718, 9.778], [7.351, 9.798, 8.434], [9.747, 8.393, 10.372], [2.165, 6.305, 4.436], [6.635, 8.155, 6.392], [6.489, 5.976, 0.031], [9.426, 5.351, 0.462], [8.682, 5.54, 5.634], [9.947, 2.864, 9.741], [6.874, 0.431, 0.883], [4.023, 8.643, 4.473], [8.67, 2.431, 1.972], [1.074, 9.138, 4.991], [2.791, 2.404, 0.623], [1.607, 2.044, 8.455], [5.839, 3.204, 1.469], [5.981, 4.946, 7.591], [6.587, 9.336, 3.483]], "Mg": [[1.7, 1.432, 3.465], [8.579, 2.63, 7.138], [2.044, 10.387, 10.385], [8.507, 6.64, 8.134], [10.366, 10.231, 8.047], [4.343, 7.949, 1.563], [3.817, 5.164, 10.201], [7.063, 3.508, 4.538], [9.621, 10.239, 2.612], [2.394, 3.785, 5.908]], "O": [[8.54, 0.793, 1.278], [10.002, 5.532, 7.086], [6.028, 2.002, 5.17], [3.468, 8.044, 8.136], [1.858, 6.276, 8.611], [9.074, 1.572, 5.544], [5.306, 7.249, 10.403], [6.342, 5.307, 3.865], [3.825, 6.91, 4.095], [7.336, 4.358, 6.415], [7.422, 1.143, 8.261], [8.296, 3.327, 9.026], [2.777, 9.139, 5.682], [9.338, 6.807, 9.838], [3.304, 2.094, 9.323], [9.188, 4.001, 4.775], [7.153, 2.994, 2.614], [2.771, 6.683, 0.811], [0.941, 7.544, 4.132], [0.068, 4.583, 9.516], [0.179, 5.946, 1.671], [4.21, 3.961, 4.895], [2.483, 4.094, 0.727], [4.626, 0.03, 7.942], [5.682, 8.866, 5.011], [3.649, 1.412, 4.043], [5.474, 4.677, 0.674], [1.129, 2.618, 4.998], [2.459, 0.92, 1.646], [1.608, 3.742, 7.708], [8.804, 6.473, 3.844], [1.05, 1.947, 10.223], [7.803, 5.845, 1.245], [3.562, 9.1, 10.375], [10.207, 1.882, 8.149], [2.003, 5.016, 3.359], [0.758, 10.233, 3.74], [0.983, 8.791, 9.924], [5.947, 0.18, 2.36], [6.365, 7.839, 2.6], [1.88, 0.241, 8.084], [8.951, 9.386, 9.132], [3.638, 2.183, 6.532], [4.391, 2.278, 1.607], [9.682, 8.481, 1.732], [5.19, 6.313, 6.381], [2.432, 5.804, 6.076], [9.945, 2.045, 3.113], [10.314, 9.501, 6.208], [8.223, 9.772, 3.934], [9.343, 3.555, 0.88], [6.268, 8.331, 8.1], [5.743, 3.04, 8.258], [7.93, 6.99, 6.299], [4.309, 5.141, 8.34], [6.374, 9.832, 10.038], [6.531, 2.082, 0.196], [3.831, 9.342, 2.916], [7.654, 9.657, 6.64], [6.998, 5.647, 8.838]], "Si": [[6.989, 2.427, 9.109], [4.49, 2.321, 5.11], [0.777, 5.105, 8.146], [9.998, 2.608, 4.646]]}}, "run_times": ["melt and quench on the learned potential PET-MAD-S 1.6 (with VASP's single points, to correct its pressure), 6 runs (99 to 102 atoms): 6,591 to 8,798 s each on 4 vCPUs (AMD EPYC).", "r²SCAN+rVV10 relaxation in VASP, 6 runs (99 to 102 atoms): 262 to 498 s each on 16 vCPUs (AMD EPYC).", "r²SCAN response to a field in VASP, 4 runs (99 to 102 atoms): 546 to 720 s each on 16 vCPUs (AMD EPYC).", "r²SCAN+rVV10 force constants in VASP, 4 runs (99 to 102 atoms): 366 to 611 s each on 16 vCPUs (AMD EPYC, Intel Xeon).", "r²SCAN+rVV10 elastic constants in VASP, 6 runs (99 to 102 atoms): 682 to 963 s each on 16 vCPUs (AMD EPYC, Intel Xeon).", "HSE06 levels in VASP, 4 runs (99 to 102 atoms): 93 to 1,022 s each on 16 vCPUs (AMD EPYC, Intel Xeon).", "r²SCAN optical spectrum in VASP, 4 runs (99 to 102 atoms): 429 to 587 s each on 16 vCPUs (AMD EPYC)."]}